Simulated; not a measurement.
{"formula": "ScIn2", "space_group": "Pnma", "property": "electric field gradients and quadrupole couplings", "method": {"name": "r²SCAN", "program": "dft", "known_error": "In our tests on 74 crystals, 83 quadrupole couplings of various elements lay typically 10% from the measured ones, and within 25% four times in five, though small ones can be far off."}, "notes": ["The gradients are for atoms at rest. Vzz is the tensor's principal value of largest size. A coupling is the size of eQVzz/h, for the isotope's tabulated quadrupole moment Q (Stone, IAEA, INDC(NDS)-0833, 2021). A site's number counts its element's sites in the structure's order.", "Spin–orbit coupling is left out, which can move the gradients at and beside In. In our tests it moved some heavy elements' by next to nothing, and Bi's in Bi₂Se₃ by over half."], "caution": "Some of these results are doubtful; see the notes after them.", "structure": {"cell": {"a": 6.218, "b": 4.392, "c": 10.079}, "sites": [["Sc", "4c", 0.1298, 0.25, 0.1024], ["In", "4c", 0.1298, 0.25, 0.4283], ["In", "4c", 0.1343, 0.25, 0.7729]], "relaxed_in": "r²SCAN", "starting_structure": "a calculated one from the Alexandria database"}, "values": {"sites": {"Sc": {"Vzz_1e21_V_per_m2": -0.65, "asymmetry": 0.5, "isotope": "45Sc", "quadrupole_coupling_size_MHz": 3.43, "highest_NQR_line_MHz": 0.717}, "In1": {"Vzz_1e21_V_per_m2": -9.56, "asymmetry": 0.08, "Vzz_axis": "towards a neighbouring Sc", "isotope": "115In", "quadrupole_coupling_size_MHz": 178, "highest_NQR_line_MHz": 29.7}, "In2": {"Vzz_1e21_V_per_m2": 12.5, "asymmetry": 0.23, "Vzz_axis": "at 81° to its shortest bond (to Sc)", "isotope": "115In", "quadrupole_coupling_size_MHz": 233, "highest_NQR_line_MHz": 38.7}}}, "ground_state": {"method": "r²SCAN", "program": "dft", "energy_above_hull_meV_per_atom": 53, "magnetic_order": "none"}, "notes_on_the_results": {"notes": ["By Löwdin's projections, In1's p orbital along the axis of Vzz holds 0.88 electrons, and the two across it 0.69 each on average; In2's p orbital along the axis of Vzz holds 0.59 electrons, and the two across it 0.81 each on average. These counts move charge from anions to cations, so they compare only between sites with like neighbours, and to about 0.03 electron. In our tests such counts followed large changes of a gradient, but not always those of about 10%.", "At Sc, a coarser mesh of k-points may change the gradient by up to a quarter, or by 0.04 × 10²¹ V/m² where it is small.", "The remaining notes are on the crystal's structure and ground state.", "The crystal lies 53 meV per atom above another structure of this formula, one from the Materials Project in space group Cmmm."]}, "run_times": {"this_property": ["r²SCAN single point with electric field gradients, 2 runs (12 atoms): 13 s (324 k-points) and 20 s (720 k-points) on 16 vCPUs (Intel Xeon).", "r²SCAN single point (12 atoms, 324 k-points): 24 s on 16 vCPUs (Intel Xeon).", "Together these used 15 vCPU-minutes."]}}